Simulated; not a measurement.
{"formula": "Na3U2NpS6", "space_group": "C2/m", "property": "magnetic ground state among collinear orders", "method": {"name": "r²SCAN", "program": "dft", "known_error": "On compounds of Ce, Yb and the actinides in our tests, it told rightly whether a magnet has a net moment or is an antiferromagnet in 29 of 41, and gave moments to 30 of 43 that have no magnetic order."}, "notes": ["The moments are spins alone, and a site's is that within a sphere whose radius is about 0.4 of its atom's shortest bond.", "The values with spin–orbit coupling rest on a further run, with no atom moved and the spins started along c. All the others leave it out. A small change in an actinide's spin doesn't show that the coupling matters little.", "A partly filled 5f shell has several states in r²SCAN, and a calculation can end in one that is up to 0.1 eV per atom above the lowest, with another gap and another ranking of the magnetic orders.", "The moments on uranium and neptunium are the spins alone, without the orbital moment, which opposes the spin and is usually as large or larger. The real moments on uranium and neptunium, and their order, may be quite different, or they may vanish.", "r²SCAN puts the filled 5f levels of uranium and neptunium too high and the empty ones too low, which can close a gap.", "r²SCAN can give a metal moments that are too large, or that the real one lacks, and can choose the wrong order."], "caution": "Some of these results are doubtful; see the notes after them.", "structure": {"cell": {"a": 17.782, "b": 4.06, "c": 8.172, "beta": 103.71}, "sites": [["Na", "2a", 0, 0, 0], ["Na", "4i", 0.3337, 0, 0.6653], ["U", "4i", 0.3333, 0, 0.1666], ["Np", "2c", 0, 0, 0.5], ["S", "4i", 0.164, 0, 0.5925], ["S", "4i", 0.17, 0, 0.0758], ["S", "4i", 0.4962, 0, 0.2578]], "relaxed_in": "r²SCAN", "starting_structure": "a calculated one from the Alexandria database"}, "values": {"magnetic_order": "antiferromagnetic", "kind_of_order_is_decided_in_this_method": false, "net_moment_μB_per_formula_unit": 0.0, "site_moments_μB": {"U": [2.53, -2.53], "Np": [3.69, -3.69]}, "with_spin_orbit": {"sizes_of_spin_moments_μB": {"U": 2.38, "Np": 3.54}}, "without_it_on_the_same_k_points": {"sizes_of_spin_moments_μB": {"U": 2.53, "Np": 3.69}}, "list_of_orders": [{"order": "the ground state's order (spins opposed in none of the U–U pairs at 4.06 Å, none of the Np–U pairs at 4.06 Å, none at 7.03 Å and all at 7.08 Å)", "energy_meV_per_magnetic_atom": -28}, {"order": "spins opposed in half of the U–U pairs at 4.06 Å, none of the Np–U pairs at 4.06 Å, none at 7.03 Å and 1/3 at 7.08 Å", "energy_meV_per_magnetic_atom": -14.6}, {"order": "spins opposed in half of the U–U pairs at 4.06 Å, none of the Np–U pairs at 4.06 Å, none at 7.03 Å and 2/3 at 7.08 Å", "energy_meV_per_magnetic_atom": -14.0}, {"order": "Np opposed to U (spins opposed in none of the U–U pairs at 4.06 Å, all of the Np–U pairs at 4.06 Å, all at 7.03 Å and all at 7.08 Å)", "energy_meV_per_magnetic_atom": -9.1}, {"order": "parallel spins", "energy_meV_per_magnetic_atom": 0}]}, "ground_state": {"method": "r²SCAN", "program": "dft", "energy_above_hull_meV_per_atom": 1}, "notes_on_the_results": {"notes": ["By their coarse meshes of k-points, the list's energies can be several meV off.", "The magnetic order is undecided, since the lowest states are too close to rank with confidence. One of them has a net moment of 10.0 μB per formula unit, and the values are for another. Spins are parallel out to 7.03 Å, and opposed in all of the Np–U pairs at 7.09 Å and in all of the U–U pairs at 7.09 Å.", "This is the lowest state found from 13 collinear starts. The list's distances and energies, per U or Np atom, are from rougher runs with fewer k-points, on the structure relaxed from parallel spins. With the two compared states relaxed and with the full k-points, this state lies 0.7 meV per U or Np atom below parallel spins. The list leaves out further states, from −5.3 up.", "The list's differences are far larger than the final runs', so its states probably have other fillings of the orbitals, and those differences aren't couplings of the spins.", "The ground state's bands, in r²SCAN, touch or overlap only slightly, and that functional can close a real gap.", "Spin–orbit coupling takes the ground state's density of states at the Fermi level from 0.09 to 0.12 per eV per atom."]}}